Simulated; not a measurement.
{"formula": "Pb2CrO5", "space_group": "C2/m", "property": "spin–orbit splittings at the band edges", "method": {"name": "r²SCAN with spin–orbit coupling", "program": "dft", "known_error": "In our tests on 11 semiconductors with no atom heavier than tellurium, r²SCAN's split-off energies were typically 5% under the measured ones (in Carrier and Wei, arXiv:cond-mat/0403409), while its gaps are usually too narrow, and its spin splittings have had only one test against measurement (Sakano et al., arXiv:1205.3005)."}, "notes": ["The bands, and so the gap, were made self-consistent with spin–orbit coupling, with no atom moved.", "The crystal has an inversion, which with time reversal keeps every level twofold, so no band's spins are split.", "Coordinates of k are in the reciprocal axes of the conventional cell.", "The remaining notes are on the crystal's structure and ground state.", "The gap in r²SCAN is typically 20 to 30% too narrow, by our tests."], "structure": {"cell": {"a": 13.994, "b": 5.705, "c": 7.16, "beta": 114.59}, "sites": [["Pb", "4i", 0.0197, 0, 0.2656], ["Pb", "4i", 0.3576, 0, 0.8897], ["Cr", "4i", 0.3298, 0, 0.3394], ["O", "4g", 0, 0.2478, 0], ["O", "4i", 0.2044, 0, 0.2944], ["O", "4i", 0.403, 0, 0.5897], ["O", "8j", 0.1458, 0.2681, 0.7692]], "relaxed_in": "r²SCAN", "starting_structure": "a measured one from the Crystallography Open Database"}, "values": {"r²SCAN_gap_without_the_coupling_eV": 1.92, "r²SCAN_gap_with_the_coupling_eV": 1.95, "valence_top_at": "near k = (0, 0.5, 0)", "conduction_bottom_at": "Γ", "valence_spin_splitting_meV": 0, "valence_spin_splitting_coefficient_α_eV_Å": 0, "conduction_spin_splitting_meV": 0, "conduction_spin_splitting_coefficient_α_eV_Å": 0}, "measured": ["Measured on Pb2CrO5 (C2/m): band gap 2.2 eV (film, spectral photoconductivity).", "Measured on Pb2CrO5 (C2/m): band gap 2.4 eV (film, spectral photoconductivity)."], "ground_state": {"method": "r²SCAN", "program": "dft", "energy_above_hull_meV_per_atom": 0, "magnetic_order": "none"}, "notes_on_the_results": {"notes": ["Without the coupling, neither edge is a threefold level that lies clear of the other bands, so no split-off energy is given."]}, "run_times": {"this_property": ["r²SCAN+SOC single point with band energies (16 atoms, 48 k-points, with a search for the band edges over many further k-points): 19 s on 16 vCPUs (AMD EPYC)."]}}